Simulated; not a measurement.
{"formula": "Sr4Sn4O11", "space_group": "P1", "property": "band gap", "method": {"name": "HSE06, without phonons or spin–orbit coupling, but for the values that name the coupling", "program": "dft", "known_error": "In our tests on 31 oxides and halides of Zn, Cd, Ga, In, Ge, Sn or Sb, HSE06's gap was nearly always narrower than the measured one, by 0.55 eV on average."}, "notes": ["The change that spin–orbit coupling makes to the gap is from HSE06 made self-consistent with it.", "Coordinates of k are in the reciprocal axes of the conventional cell."], "structure": {"cell": {"a": 5.747, "b": 5.7, "c": 8.214, "alpha": 89.32, "beta": 90.28, "gamma": 88.17}, "sites": [["Sr", "1a", 0, 0, 0], ["Sr", "1a", 0.005, 0.0402, 0.4917], ["Sr", "1a", 0.5056, 0.5621, 0.4919], ["Sr", "1a", 0.5125, 0.5194, 0.0011], ["Sn", "1a", 0.0113, 0.5227, 0.246], ["Sn", "1a", -0.0056, 0.5351, 0.747], ["Sn", "1a", 0.491, 0.0545, 0.7406], ["Sn", "1a", 0.5094, 0.0286, 0.2449], ["O", "1a", 0.0768, 0.531, -0.0051], ["O", "1a", 0.2262, 0.8054, 0.2761], ["O", "1a", 0.2371, 0.7741, 0.7084], ["O", "1a", 0.2952, 0.3114, 0.2906], ["O", "1a", 0.4427, 0.0465, 0.0028], ["O", "1a", 0.5812, -0.0035, 0.4863], ["O", "1a", 0.7291, 0.7407, 0.2074], ["O", "1a", 0.7179, 0.758, 0.7822], ["O", "1a", 0.8205, 0.2385, 0.7722], ["O", "1a", 0.7966, 0.2431, 0.2139], ["O", "1a", 0.9478, 0.5096, 0.4964]], "relaxed_in": "r²SCAN", "starting_structure": "a calculated one from the Open Quantum Materials Database"}, "values": {"band_gap_eV": 1.93, "gap_type": "indirect", "valence_top_at": "zone-boundary point k = (0.5, 0.5, 0)", "conduction_bottom_at": "zone-boundary point k = (0.5, 0, 0)", "least_direct_gap_eV": 2.11, "least_direct_gap_at": "zone-boundary point k = (0.5, 0.5, 0)", "band_gap_with_spin_orbit_eV": 1.93, "least_direct_gap_with_spin_orbit_eV": 2.11}, "ground_state": {"method": "r²SCAN", "program": "dft", "energy_above_hull_meV_per_atom": 76, "band_gap_eV": 1.47, "band_gap_with_spin_orbit_eV": 1.47, "magnetic_order": "none"}, "run_times": {"this_property": ["HSE06 single point with band energies, 2 runs (19 atoms): 22 s (18 k-points, bands at 2 k-points) and 68 s (60 k-points, bands at 3 k-points) on 16 vCPUs (AMD EPYC).", "HSE06+SOC single point with band energies (19 atoms, 18 k-points, bands at 2 k-points): 1.9 min on 32 vCPUs (AMD EPYC).", "Together these used 84 vCPU-minutes."]}}